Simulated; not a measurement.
{"formula": "Sr2Sn3Bi3", "space_group": "P-62m", "property": "orbital make-up of the electronic states", "method": {"name": "r²SCAN+rVV10, with Löwdin's projections of the states", "program": "our DFT code", "known_error": "In our tests on 61 crystals, our DFT code and VASP agreed within 0.05 eV on a centre and 1 point on a share nine times in ten, but another choice of orbitals often changes a share by 10 to 60% of itself, and typically moves a centre by 0.1 eV, or by 0.3 for an early metal's d and 0.7 for a metal's p."}, "notes": ["Our DFT code projects the states on free atoms' orbitals, made orthogonal by Löwdin's method, and our own script averages over energy, so counts and shares are approximate.", "A shell's centre is the mean energy of the middle 80% of its filled states, over all its element's atoms, and its marks are the means around their 10% and 90% points. Its count includes its share of the bonds, so a formally empty shell has one too.", "Energies are from the Fermi level, and states are counted down to −17 eV. A shell may have gaps between its marks, so its centre is a mean and needn't be a level. Weight in a distant band can pull a mark far out, and the centre too.", "Densities of states are of both spins, and are converged to about 5%, except beside narrow peaks and in dips. Those at the Fermi level are averaged over about 0.1 eV, so beside a steep edge they take in its tail.", "The rest of the states lies in shells that aren't named, such as most elements' outer s, or in no orbital, as between the atoms. Most metals' empty p shells aren't projected on, so their neighbours' counts and shares take in part of that weight.", "The empty d shell of Sr is projected on for the shares, and not for the counts.", "The d shell of Sr is wide enough to take in part of the neighbours' states, so its weight at the Fermi level can be too high.", "These states are calculated without spin–orbit coupling, which would split Bi 6p and Sn 5p."], "values": {"filled_shells": {"Sn 5s": {"electrons_per_atom": 1.7, "centre_eV": -6.74, "lower_mark_eV": -10.1, "upper_mark_eV": -1.8}, "Sn 5p": {"electrons_per_atom": 2.4, "centre_eV": null, "lower_mark_eV": null, "upper_mark_eV": -1.2}, "Bi 6s": {"electrons_per_atom": 1.8, "centre_eV": -10.66, "lower_mark_eV": -11.6, "upper_mark_eV": -6.9}, "Bi 6p": {"electrons_per_atom": 3.8, "centre_eV": -1.99, "lower_mark_eV": -4.9, "upper_mark_eV": -0.6}}, "states_at_the_fermi_level_per_eV_per_atom": 0.37, "mean_states_per_eV_per_atom_in_ranges_from_the_fermi_level": {"−1.5 to 0 eV": 0.59, "−0.3 to 0 eV": 0.34, "0 to 0.3 eV": 0.42, "0 to 1.5 eV": 0.41}, "shares_at_the_fermi_level_percent": {"Bi 6p": 58, "Sr 4d": 16, "Sn 5s": 12, "Sn 5p": 9, "Bi 6s": 1, "the rest": 4}, "states_at_the_fermi_level_per_eV_per_atom_of_its_element": {"Sr 4d": 0.24, "Sn 5s": 0.12, "Sn 5p": 0.091, "Bi 6s": 0.011, "Bi 6p": 0.58}}, "structure": {"cell": {"a": 8.362, "c": 4.294}, "sites": [["Sr", "2c", "1/3", "2/3", 0], ["Sn", "3f", 0.2093, 0, 0], ["Bi", "3g", 0.6671, 0, 0.5]], "relaxed_in": "r²SCAN+rVV10", "starting_structure": "a calculated one from the Alexandria database"}, "ground_state": {"method": "r²SCAN+rVV10", "program": "our DFT code", "energy_above_hull_meV_per_atom": 107, "magnetic_order": "none"}, "notes_on_the_results": {"notes": ["Part of Sn 5p lies far down, among the s bands, which pull its lower mark down to −9.1 eV, and can pull its centre too, which comes out at −3.14 eV, so neither is given as a value.", "Within 1.5 eV of the Fermi level the density of states, per eV and atom and averaged over about 0.1 eV, is highest (1.02) at +1.25 eV. Within 1.5 eV of the Fermi level it is lowest (0.090) at +0.45 eV.", "The remaining notes are on the crystal's structure and ground state.", "Spin–orbit coupling takes the ground state's density of states at the Fermi level from 0.37 to 0.47 per eV per atom."]}, "run_times": {"this_property": ["Our DFT code, r²SCAN+rVV10 single point with density of states, 2 runs (8 atoms, 200 k-points, 1,215-point k-mesh for the density of states): 25 to 32 s each on 16 vCPUs.", "Of these, the runs added for the analysis of the shells (methods run: r²SCAN+rVV10) used 6.7 vCPU-minutes.", "Of these, the runs added for the analysis of the Fermi level (methods run: r²SCAN+rVV10) used 8.5 vCPU-minutes.", "A calculation may also rest on runs that weren't added for it."]}}